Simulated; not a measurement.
{"formula": "FePt6Sn", "space_group": "P4/mmm", "property": "magnetocrystalline anisotropy and orbital moments", "method": {"name": "r²SCAN with spin–orbit coupling, in the projected form, by second variation, summed by tetrahedra", "program": "dft", "known_error": "On 20 ferromagnetic metals in our tests, given their measured structures and orders, it had the measured easy direction for 16 and the anisotropy constant within a factor of two for 10, but another order can reverse its sign. r²SCAN has no unique form for spins that can tilt. On 60 random magnets with small cells, in the DFT code but with smearing, older PAW data and coarser k-meshes, the spin–orbit part in its multicollinear form, which we trust less, differed from the projected form's by a median of 21%, and had the other sign for 6. In the projected form, second variation came within 10% of self-consistent runs for 56 of the 58 of those that had both."}, "notes": ["In the calculated order, spins are opposed in half of the Fe–Fe pairs at 3.95 Å and in all at 5.58 Å. The real crystal's pattern can be another.", "With so heavy an element, second variation can be a third off a self-consistent result.", "The anisotropy is for 0 K, and includes the dipolar energy. We haven't tested the orbital moments against measurements.", "An element's sites are numbered as they come in the structure.", "The remaining notes are on the crystal's structure and ground state.", "r²SCAN puts the magnetic metals Cr, Fe and Co too low in energy beside many of their compounds, so one that has been made can seem unstable, most of all where that element is among its competing phases.", "r²SCAN can give a metal moments that are too large, or that the real one lacks, and can choose the wrong order."], "values": {"anisotropy_constant_MJ_per_m3": -0.63, "anisotropy_energy_meV_per_magnetic_atom": -0.49, "easy_plane_at_right_angles_to": "c", "direction_is_clear_of_the_k_point_error": true, "orbital_moments_μB": {"spins along c": {"Fe": 0.046, "Pt3": 0.014}, "spins along b": {"Fe": 0.055, "Pt3": 0.033}}}, "structure": {"cell": {"a": 3.948, "c": 7.952}, "sites": [["Fe", "1a", 0, 0, 0], ["Pt", "1c", 0.5, 0.5, 0], ["Pt", "1d", 0.5, 0.5, 0.5], ["Pt", "4i", 0, 0.5, 0.2387], ["Sn", "1b", 0, 0, 0.5]], "relaxed_in": "r²SCAN", "starting_structure": "a calculated one from the Alexandria database"}, "ground_state": {"method": "r²SCAN", "program": "dft", "energy_above_hull_meV_per_atom": 8, "magnetic_order": "antiferromagnetic"}, "notes_on_the_results": {"notes": ["Spin–orbit coupling is added to the collinear state by second variation. In r²SCAN the spin moments within atomic spheres are Fe ±3.68; Pt3 ±0.09 and 0.00 μB.", "The spins lie in the plane at right angles to c. Along c they cost 0.49 meV per magnetic atom more, so K = −0.63 MJ/m³, to within about 0.03 from the k-points and how they are summed. The order has less symmetry than the crystal, and this is for the domain whose spins are reversed by the shortest step along b and kept by that along a.", "In meV per magnetic atom, the energy along b less that along c is made of −0.52 from spin–orbit coupling in second variation with smearing, −0.02 from removing the smearing and +0.05 from the dipolar fields between the atoms (without a sample's shape). Half the change in each element's spin–orbit energy is Fe −0.04, Pt −0.35, Sn −0.02. That splits what two elements cause together equally between them, and would add up to the first part if second order were exact.", "Orbital moments are means over a site's atoms, projected on orthogonalised (Löwdin) atomic orbitals, in second variation, and positive where parallel to the atom's spin.", "The dipolar part is summed over the spin density of the run without spin–orbit coupling. It leaves out each atom's field on itself, taking an atom to be all the points that lie nearest to it.", "In its projected form, r²SCAN sees the spin density only along the direction that is being tested, so a tilt of the spins away from that direction has no exchange field.", "By the DFT code's own check, second variation's spin–orbit part may be off even in sign, through terms of higher order in the coupling or too coarse a k-mesh.", "The finest k-mesh has 6,750 points. The directions' energies are summed on it by tetrahedra, which have no smearing but converge more slowly with the k-mesh. The density, the spin and orbital moments and the elements' shares have a Gaussian smearing of 0.1 eV. The PAW data and the cutoff, of 627 eV, are the defaults of the DFT code."]}, "run_times": {"this_property": ["r²SCAN single point (16 atoms, 250 k-points, spin-polarised): 91 s on 8 vCPUs (Intel Xeon).", "NumPy and SciPy, dipolar sum over the spin density: 13 s on 8 vCPUs (Intel Xeon).", "r²SCAN single point with force-theorem magnetic anisotropy, continued from the converged state, 2 runs (16 atoms, 250 k-points, spin-polarised): 15 min (2,000-point k-mesh for the non-self-consistent bands) and 33 min (6,750-point k-mesh for the non-self-consistent bands) on 8 vCPUs (Intel Xeon).", "Together these used 6.6 vCPU-hours."]}}